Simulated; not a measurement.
{"formula": "CeCd", "space_group": "P4/mmm", "property": "magnetic moments under pressure", "method": {"name": "r²SCAN, from cells of slightly less and more volume with the shape and atoms relaxed, at 0 K", "program": "dft", "known_error": "In our tests of r²SCAN on three strongly magnetic metals, the net moment's fall with pressure was within 12% of the measured one in two of them, but three times too small in YFe₂, and in 29 crystals whose d ln m/d ln V was 1 or more, another meta-GGA found no magnetic order in half, and typically differed by a factor of two in the rest."}, "notes": ["The remaining notes are on the crystal's structure and ground state.", "r²SCAN leaves the 4f electron of trivalent Ce at the Fermi level, which can make an insulator a metal. A partly filled 4f shell has several states in r²SCAN, and a calculation can end in one that is up to 0.1 eV per atom above the lowest.", "r²SCAN can give a metal moments that are too large, or that the real one lacks, and can choose the wrong order."], "caution": "Some of these results are doubtful; see the notes after them.", "values": {"hydrostatic_bulk_modulus_GPa": 44.0}, "structure": {"cell": {"a": 3.805, "c": 4.045}, "sites": [["Ce", "1a", 0, 0, 0], ["Cd", "1d", 0.5, 0.5, 0.5]], "relaxed_in": "r²SCAN", "starting_structure": "a measured one from the Crystallography Open Database"}, "ground_state": {"method": "r²SCAN", "program": "dft", "energy_above_hull_meV_per_atom": 12, "magnetic_order": "antiferromagnetic"}, "notes_on_the_results": {"notes": ["With 2% less and more volume (steps of 0.02 in ln V), and the shape and atoms relaxed, in the same magnetic order, the pressure changes by +0.91 and −0.85 GPa, which is a bulk modulus of 44.0 GPa. Each 1% of volume changes a by 0.39% and c by 0.22%.", "The integral of the spin density's size, which is 0.75 μB per atom, changes by −0.75% when squeezed and by +0.75% when stretched, so d ln m/d ln V is 0.38.", "Its elastic constants didn't settle whether the structure is mechanically stable, and these results are for it with its symmetry kept.", "The remaining notes are on the crystal's structure and ground state.", "The crystal's relaxation began in space group Pm-3m with 2 atoms in the primitive cell, and didn't keep that symmetry."]}, "run_times": {"this_property": ["r²SCAN relaxation in a fixed cell, 5 runs (4 atoms, 1,960 k-points, spin-polarised, 1 step): 34 to 44 s each on 16 vCPUs (AMD EPYC), summing to 3.1 min."]}}